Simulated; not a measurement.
{"formula": "Fe6GaAl5", "space_group": "Cmmm", "property": "Bader charges", "method": {"name": "r²SCAN, with Bader's analysis of the density", "program": "our DFT code", "known_error": "In our tests on over 100 crystals, our DFT code's and VASP's mean charges of an element differed by 0.01 e in the median, and by about 0.3 e at most, in perchlorates, where our DFT code's match a calculation with all the electrons."}, "notes": ["Sites are numbered by element in the order of the structure's list, and are given only where an element's atoms differ by 0.05 e or more.", "A Bader charge is not an oxidation state: in a salt it's usually smaller, and in an alloy it also counts how the atoms share the space.", "Our own script averages the atoms' charges, and gives any maximum of the density on a bond between two like atoms of a non-metal or metalloid to those atoms.", "Electrons between the atoms, as in an electride, count as an atom's unless the density has a maximum there.", "The remaining notes are on the crystal's structure and ground state.", "r²SCAN can give a metal moments that are too large, or that the real one lacks, and can choose the wrong order."], "caution": "The crystal's structure or ground state is in some doubt; see the notes after the results.", "structure": {"cell": {"a": 3.703, "b": 11.1, "c": 7.463}, "sites": [["Fe", "4k", 0, 0, 0.2507], ["Fe", "8n", 0, 0.3328, 0.2502], ["Ga", "2b", 0.5, 0, 0], ["Al", "2c", 0.5, 0, 0.5], ["Al", "4i", 0, 0.1657, 0], ["Al", "4j", 0, 0.1664, 0.5]], "relaxed_in": "r²SCAN", "starting_structure": "a calculated one from the Alexandria database"}, "values": {"mean_charges_e": {"Fe": -0.75, "Ga": -0.73, "Al": 1.05}, "charges_of_unlike_sites_e": {"Fe1": -0.7, "Fe2": -0.77, "Al1": 0.96, "Al2": 1.15, "Al3": 0.98}, "mean_basin_volumes_Å3": {"Fe": 15.2, "Ga": 16.0, "Al": 9.2}}, "ground_state": {"method": "r²SCAN", "program": "our DFT code", "energy_above_hull_meV_per_atom": 0, "magnetic_order": "antiferromagnetic"}, "notes_on_the_results": {"notes": ["The remaining notes are on the crystal's structure and ground state.", "The crystal's relaxation moved far from the starting structure."]}, "run_times": {"this_property": ["Our DFT code, r²SCAN single point with Bader charges (12 atoms, 600 k-points, spin-polarised): 54 s on 16 vCPUs (AMD EPYC)."]}}